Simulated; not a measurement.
{"formula": "AgVTeO5", "space_group": "P2_1/c", "property": "surface energy and band edges", "of": {"face": "(0 1 0)", "termination": "Ag (out of AgO), with O (out of AgO) at 0.82 Å, O at 1.00 Å, V at 1.86 Å, O at 2.24 Å, Te at 2.58 Å, O at 2.70 Å and O at 3.03 Å beneath it as cut"}, "method": {"name": "r²SCAN on a slab, with HSE06 for the band edges that are marked so", "program": "dft", "known_error": "In our tests on ten faces, ionisation energies were on average 0.4 eV off in HSE06 and 0.8 in r²SCAN, and up to 1.1 and 1.7 too low (MgO), and seven faces' affinities 0.3 and 0.4 eV off on average, and up to 0.9 and 1.2; the surface energy is untested."}, "notes": ["The band edges are the crystal's own, and leave out the face's states in the gap.", "The cut isn't flat, but goes round some atoms.", "The slab is bare and stoichiometric. A learned potential (PET-OMat) chose its cut and starting positions, from which r²SCAN relaxed it, with its middle held. A reconstruction may have been missed.", "The values leave out spin–orbit coupling.", "The remaining notes are on the crystal's structure and ground state.", "r²SCAN puts Cu's and Ag's filled d levels too high, so such a compound's gap is typically 0.8 to 1.5 eV too narrow, and can close."], "caution": "Some of these results are doubtful; see the notes after them.", "values": {"surface_energy_J_per_m2": 0.38, "ionisation_energy_eV": 6.41, "electron_affinity_eV": 3.76, "ionisation_energy_hse06_eV": 7.18, "electron_affinity_hse06_eV": 3.35, "gap_at_face_eV": 2.53, "empty_surface_states_below_conduction_bottom_eV": 0.12, "tensile_surface_stress_averaged_over_directions_N_per_m": -0.7, "outer_atoms_move_out_from_slab_middle_A": {"Ag": -0.81}}, "structure": {"cell": {"a": 5.73, "b": 11.64, "c": 6.83, "beta": 102.21}, "sites": [["Ag", "4e", 0.1982, 0.2181, 0.1971], ["V", "4e", 0.3199, 0.6221, 0.5854], ["Te", "4e", 0.2436, 0.5602, 0.101], ["O", "4e", 0.1246, 0.0895, 0.5164], ["O", "4e", 0.1367, 0.7113, 0.6685], ["O", "4e", 0.1601, 0.5503, 0.3593], ["O", "4e", 0.4363, 0.5216, 0.7762], ["O", "4e", 0.4605, 0.1963, 0.9761]], "relaxed_in": "r²SCAN", "starting_structure": "a calculated one from the Materials Project", "slab": {"atoms": 64, "thickness_A": 23.3, "surface_cell": {"a": 5.73, "b": 6.83, "gamma": 102.2}}}, "ground_state": {"method": "r²SCAN", "program": "dft", "energy_above_hull_meV_per_atom": 0, "magnetic_order": "none"}, "notes_on_the_results": {"notes": ["Relaxing moves Ag atoms by up to 1.5 Å, so the values are of a face that has rearranged, and may no longer end as it was cut.", "The cut breaks 5.2 Ag–O (2.36 Å) bonds per nm², besides 15.7 Ag–O (2.75 to 2.81 Å) contacts, for the two new faces together."]}, "run_times": {"this_property": ["The learned potential PET-OMat, first guess at the structure, which DFT may not use (32 atoms): 10 s on 4 vCPUs (AMD EPYC).", "The learned potential PET-OMat, screening and relaxations of candidate slabs, 4 runs: from 3.8 min (at most 128 atoms, 1 face) to 25 min (at most 128 atoms, 15 faces) on 16 vCPUs, summing to 39 min.", "r²SCAN relaxation in a fixed cell, 8 runs (cell with vacuum): from 35 s (32 atoms, 9 k-points, 10 steps) to 2.6 min (96 atoms, 6 k-points, 10 steps) on 16 vCPUs (Intel Xeon), summing to 14 min.", "r²SCAN single point, 4 runs (32 atoms): from 28 s (6 k-points, cell with vacuum) to 67 s (12 k-points, cell with vacuum) on 4 vCPUs (Intel Xeon), summing to 2.9 min.", "r²SCAN single point, 11 runs: from 11 s (64 atoms, 3 k-points, cell with vacuum) to 80 s (96 atoms, 8 k-points, cell with vacuum) on 16 vCPUs, summing to 6.6 min.", "r²SCAN single point with band energies, 4 runs (cell with vacuum): from 78 s (96 atoms, 8 k-points, bands at 18 k-points) to 3.7 min (96 atoms, 8 k-points, bands at 22 k-points) on 16 vCPUs, summing to 11 min.", "r²SCAN single point with band energies, 2 runs (32 atoms, bands at 1 k-point): 23 s (18 k-points) and 25 s (24 k-points) on 4 vCPUs (Intel Xeon).", "HSE06 single point with band energies (32 atoms, 24 k-points, bands at 3 k-points): 1.7 min on 16 vCPUs (Intel Xeon).", "HSE06 single point, 4 runs (cell with vacuum): from 24 s (32 atoms, 6 k-points) to 6.1 min (64 atoms, 6 k-points) on 16 vCPUs, summing to 10 min.", "Together these used 22 vCPU-hours.", "These runs were for 4 cuts of its faces together."]}}